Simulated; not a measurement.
{"formula": "HfTiFe", "space_group": "Imma", "property": "orbital make-up of the electronic states", "method": {"name": "r²SCAN, with Löwdin's projections of the states", "program": "our DFT code", "known_error": "In our tests on 61 crystals, our DFT code and VASP agreed within 0.05 eV on a centre and 1 point on a share nine times in ten, but another choice of orbitals often changes a share by 10 to 60% of itself, and typically moves a centre by 0.1 eV, or by 0.3 for an early metal's d and 0.7 for a metal's p."}, "notes": ["Our DFT code projects the states on free atoms' orbitals, made orthogonal by Löwdin's method, and our own script averages over energy, so counts and shares are approximate.", "A shell's centre is the mean energy of the middle 80% of its filled states, over all its element's atoms, and its marks are the means around their 10% and 90% points. Its count includes its share of the bonds, so a formally empty shell has one too.", "Energies are from the Fermi level, and states are counted down to −12 eV, or −17 for Hf 5d and Ti 3d. A shell may have gaps between its marks, so its centre is a mean and needn't be a level. Weight in a distant band can pull a mark far out, and the centre too.", "Densities of states are of both spins, and are converged to about 5%, except beside narrow peaks and in dips. Those at the Fermi level are averaged over about 0.1 eV, so beside a steep edge they take in its tail.", "The rest of the states lies in shells that aren't named, such as most elements' outer s, or in no orbital, as between the atoms. Most metals' empty p shells aren't projected on, so their neighbours' counts and shares take in part of that weight.", "These states are calculated without spin–orbit coupling, which would split Hf 5d.", "The remaining notes are on the crystal's structure and ground state.", "r²SCAN puts the magnetic metals Cr, Fe and Co too low in energy beside many of their compounds, so one that has been made can seem unstable, most of all where that element is among its competing phases.", "r²SCAN can give a metal moments that are too large, or that the real one lacks, and can choose the wrong order."], "structure": {"cell": {"a": 5.159, "b": 5.413, "c": 7.045}, "sites": [["Hf", "4e", 0, 0.25, 0.6175], ["Ti", "4a", 0, 0, 0], ["Fe", "4c", 0.25, 0.25, 0.25]], "relaxed_in": "r²SCAN", "starting_structure": "a calculated one from the Alexandria database"}, "values": {"filled_shells": {"Hf 5d": {"electrons_per_atom": 3.1, "centre_eV": -1.62, "lower_mark_eV": -3.6, "upper_mark_eV": -0.4}, "Ti 3d": {"electrons_per_atom": 3.0, "centre_eV": -1.47, "lower_mark_eV": -3.4, "upper_mark_eV": -0.4}, "Fe 3d": {"electrons_per_atom": 6.8, "centre_eV": -2.12, "lower_mark_eV": -3.4, "upper_mark_eV": -0.8}}, "states_at_the_fermi_level_per_eV_per_atom": 0.47, "mean_states_per_eV_per_atom_in_ranges_from_the_fermi_level": {"−1.5 to 0 eV": 1.42, "−0.3 to 0 eV": 0.56, "0 to 0.3 eV": 0.62, "0 to 1.5 eV": 0.96}, "shares_at_the_fermi_level_percent": {"Ti 3d": 36, "Hf 5d": 32, "Fe 3d": 16, "the rest": 17}, "states_at_the_fermi_level_per_eV_per_atom_of_its_element": {"Hf 5d": 0.45, "Ti 3d": 0.51, "Fe 3d": 0.23}}, "ground_state": {"method": "r²SCAN", "program": "our DFT code", "energy_above_hull_meV_per_atom": 20, "magnetic_order": "ferrimagnetic"}, "notes_on_the_results": {"notes": ["Within 1.5 eV of the Fermi level the density of states, per eV and atom and averaged over about 0.1 eV, is highest (2.24) at −0.85 eV. It stays above half of that from −1.43 to −0.38 eV. Within 1.5 eV of the Fermi level it is lowest (0.47) at the Fermi level."]}, "run_times": {"this_property": ["Our DFT code, r²SCAN single point with density of states (6 atoms, 10×10×10 k-mesh, 18×18×18 k-mesh for the density of states, spin-polarised): 89 s on 16 vCPUs (AMD EPYC)."]}}